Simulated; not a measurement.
{"formula": "Zn3V2Si4O14", "space_group": "C2/c", "property": "electric field gradients and quadrupole couplings", "method": {"name": "r²SCAN+U (U = 1 eV on V)", "program": "dft", "known_error": "In our tests on 74 crystals, none a known magnet or with a U, 83 quadrupole couplings lay typically 10% from the measured ones, but small ones can be far off, and in four salts with nearly degenerate d orbitals Fe's Mössbauer splittings were mostly 1.6 to 3 times too large."}, "notes": ["The gradients are for atoms at rest. Vzz is the tensor's principal value of largest size. A coupling is the size of eQVzz/h, for the isotope's tabulated quadrupole moment Q (Stone, IAEA, INDC(NDS)-0833, 2021). A site's number counts its element's sites in the structure's order.", "The gradients are those of the magnetic state, whose order, uneven filling of the orbitals or slight distortion can give a site a gradient or an asymmetry that the structure's symmetry forbids. Where it makes a site's atoms differ, the largest is given. An NQR line leaves out the hyperfine field of that order, which would split it.", "The remaining notes are on the crystal's structure and ground state.", "In our tests on oxides, the gap in r²SCAN with a U missed measured ones by 0.5 eV on average, and was about as often too wide as too narrow.", "r²SCAN+U can choose the wrong magnetic order, or give one to a crystal that really has none."], "caution": "Some of these results are doubtful; see the notes after them.", "structure": {"cell": {"a": 16.22, "b": 7.682, "c": 9.774, "beta": 122.08}, "sites": [["Zn", "4e", 0, 0.3992, 0.25], ["Zn", "8f", 0.1693, 0.1151, 0.3995], ["V", "4a", 0, 0, 0], ["V", "4e", 0, 0.8043, 0.25], ["Si", "8f", 0.1201, 0.3555, 0.0992], ["Si", "8f", 0.1822, 0.29, 0.7077], ["O", "8f", 0.0525, 0.4076, 0.9114], ["O", "8f", 0.0653, 0.2267, 0.164], ["O", "8f", 0.0822, 0.0369, 0.9163], ["O", "8f", 0.0963, 0.1576, 0.6737], ["O", "8f", 0.1526, 0.4855, 0.73], ["O", "8f", 0.2044, 0.3033, 0.565], ["O", "8f", 0.2199, 0.2711, 0.1275]], "relaxed_in": "r²SCAN+U (U = 1 eV on V)", "starting_structure": "a calculated one from the Materials Project"}, "values": {"sites": {"Zn1": {"Vzz_1e21_V_per_m2": 6.38, "asymmetry": 0.21, "isotope": "67Zn", "quadrupole_coupling_size_MHz": 18.8, "highest_NQR_line_MHz": 5.59}, "Zn2": {"Vzz_1e21_V_per_m2": -9.79, "asymmetry": 0.61, "isotope": "67Zn", "quadrupole_coupling_size_MHz": 28.9, "highest_NQR_line_MHz": 8.15}, "V1": {"Vzz_1e21_V_per_m2": 6.75, "asymmetry": 0.35, "Vzz_axis": "at 88° to its shortest bond (to O)", "isotope": "51V", "quadrupole_coupling_size_MHz": 8.48, "highest_NQR_line_MHz": 1.8}, "V2": {"Vzz_1e21_V_per_m2": -5.05, "asymmetry": 0.61, "Vzz_axis": "at 67° to its shortest bond (to O)", "isotope": "51V", "quadrupole_coupling_size_MHz": 6.35, "highest_NQR_line_MHz": 1.31}, "Si1": {"Vzz_1e21_V_per_m2": 2.04, "asymmetry": 0.96}, "Si2": {"Vzz_1e21_V_per_m2": 1.48, "asymmetry": 0.82}, "O1": {"Vzz_1e21_V_per_m2": -7.29, "asymmetry": 0.82, "isotope": "17O", "quadrupole_coupling_size_MHz": 4.51, "highest_NQR_line_MHz": 1.23}, "O2": {"Vzz_1e21_V_per_m2": 3.42, "asymmetry": 0.73, "isotope": "17O", "quadrupole_coupling_size_MHz": 2.11, "highest_NQR_line_MHz": 0.584}, "O3": {"Vzz_1e21_V_per_m2": 4.74, "asymmetry": 0.33, "isotope": "17O", "quadrupole_coupling_size_MHz": 2.93, "highest_NQR_line_MHz": 0.861}, "O4": {"Vzz_1e21_V_per_m2": 5.66, "asymmetry": 0.93, "isotope": "17O", "quadrupole_coupling_size_MHz": 3.5, "highest_NQR_line_MHz": 0.938}, "O5": {"Vzz_1e21_V_per_m2": 7.27, "asymmetry": 0.51, "isotope": "17O", "quadrupole_coupling_size_MHz": 4.5, "highest_NQR_line_MHz": 1.29}, "O6": {"Vzz_1e21_V_per_m2": -6.27, "asymmetry": 0.4, "isotope": "17O", "quadrupole_coupling_size_MHz": 3.88, "highest_NQR_line_MHz": 1.13}, "O7": {"Vzz_1e21_V_per_m2": 8.03, "asymmetry": 0.31, "isotope": "17O", "quadrupole_coupling_size_MHz": 4.97, "highest_NQR_line_MHz": 1.46}}}, "ground_state": {"method": "r²SCAN+U", "program": "dft", "energy_above_hull_meV_per_atom": 90, "magnetic_order": "ferromagnetic", "kind_of_order_is_decided_in_this_method": false}, "notes_on_the_results": {"notes": ["By Löwdin's projections, V1's d orbitals hold 3.26 electrons, and dxy + dx²−y² − (dxz + dyz)/2 − dz² is +0.18, with z along the axis of Vzz; V2's d orbitals hold 3.28 electrons, and dxy + dx²−y² − (dxz + dyz)/2 − dz² is −0.40, with z along the axis of Vzz. These counts move charge from anions to cations, so they compare only between sites with like neighbours, and to about 0.03 electron. A positive imbalance makes Vzz more positive, but uneven p orbitals, which aren't counted, often outweigh it.", "Where the asymmetry is near 1, Vzz's sign and axis say little.", "The remaining notes are on the crystal's structure and ground state.", "The magnetic order is undecided, since the lowest states are too close to rank with confidence.", "The electrons with a U may settle in several states, and this is the lowest that a search found in this cell."]}, "run_times": {"this_property": ["r²SCAN+U single point with electric field gradients (46 atoms, 128 k-points, spin-polarised): 2.9 min on 16 vCPUs (Intel Xeon).", "r²SCAN+U single point (46 atoms, 128 k-points, spin-polarised): 90 s on 16 vCPUs (AMD EPYC).", "Together these used 70 vCPU-minutes."]}}